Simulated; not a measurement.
{"material": "amorphous Tb₀.₈Si₀.₂O₀.₉₇N₀.₄₂ on monolayer MoS₂", "family": "amorphous insulators on monolayer channels", "design": {"channel": "MoS2", "host": "Tb", "guest": "Si", "share": 0.2, "nitrogen": 0.3}, "what": "one periodic stack of amorphous Tb₀.₈Si₀.₂O₀.₉₇N₀.₄₂ and monolayer MoS₂, with two interfaces", "formula": "Mo12Tb40H8N22O51S24Si10", "method": "A stack is periodic, with one perfect trigonal prismatic sheet of 12 formula units between the two faces of a film of the insulator. The film was melted and quenched alone by the learned potential PET-MAD, with every mass set to 25 u, and four hydrogens on each face, which extra anions balance (two H₂O in an oxide). Restraints kept it within 21 Å, the anions apart, and each hydrogen on an anion near its face. That potential, with D3's dispersion, laid the sheet on the film and set the stack's height. Then r²SCAN+rVV10 relaxed its atoms for up to about eight steps at Γ, and r²SCAN at one other k-point lined up the sheet and the film's middle by the potentials at their atoms. The insulator's edges are medians over 6 cells of the glass alone, which PET-MAD quenched and r²SCAN relaxed. They are from PBE0 with 1/ε∞ of exact exchange, in one snapshot of PET-MAD's zero-point and 300 K vibrations. The sheet is cut from the 2H crystal, as r²SCAN+rVV10 relaxes that. Its edges are the free sheet's in HSE06, each moved as spin–orbit coupling moves r²SCAN's. The code is our DFT code, but for the crystal, the spin–orbit shifts and the glass's ε∞, which are VASP's.", "check_against_measurements": {"summary": "This method failed its check, against 20 barriers for holes by photoemission on MoS₂ and WS₂ of one or more layers. A change of insulator was 1.31 eV off (root mean square), where 0.5 was allowed and predicting no change gives 1.28. The values were 1.0 eV off, and the worst, one each of TiO₂ and ZnO, 2.5 eV. Three changes of channel on silica were 0.95 eV off, against 0.57. Six conduction edges by internal photoemission were from 0.4 eV too low to 1.4 eV too high. These figures are from before hydrogen was tethered to the anions in the melt. The channel's gap, which the barrier for electrons subtracts, is unchecked, as are the density, the permittivity and the bonds.", "properties": {}}, "known_limit": "Where our DFT code holds a lanthanide's 4f shell in the core, it uses pslibrary's PAW files with an added f projector. That projector was set by agreement with VASP, so a repeat in VASP isn't wholly independent.", "caveats": ["The barriers rest on the dipoles of the film's faces, which the potential and the assumed amount of hydrogen set, and the standard errors leave that out. The potential feels no long-range field, and nothing keeps a film unpolarised. So a stack's barriers are for the film's middle, between faces whose own can differ by 2 eV. An insulator that is grown on a sheet may meet it quite differently, and its screening of the sheet's gap isn't included.", "A stack has a gap if r²SCAN gives it over 0.3 eV at its one k-point. The others are averaged in, and the mean is unsound if they are the majority.", "The learned potential treated Tb as Y. DFT has Tb with its 4f shell in the core, so the edges leave out any 4f levels.", "By our own rule, a cell is partly crystallised if its cations' strongest Bragg peak is over half a perfect crystal's. Glassy ones have 0.15 to 0.4 of it, and some lie between.", "The hybrid's gaps of these glasses can miss those of real films by about 2 eV either way. Silica's is 9.9 eV against a measured 8.9 (Afanas'ev and Stesmans, 2000).", "The quick quench leaves defects in some films, such as molecules of water, or silicon with under four anions."], "this_stack": {"electron_barrier_ev": null, "hole_barrier_ev": null, "r2scan_gap_at_one_k_point_ev": 0.131}, "mean_of_all_stacks": {"electron_barrier_ev": null, "hole_barrier_ev": null, "percent_with_a_gap": 25.0}, "partly_crystallised": false, "strongest_bragg_peak_of_the_cations": 0.251, "closest_pair_across_without_hydrogen": {"atoms": "S–O", "angstrom": 2.89}, "hydrogens_on_no_anion": 0, "oxygens_with_two_or_more_hydrogens": 0, "silicons_with_under_four_anions": 0, "quench_ps": 13.8, "structure_from_learned_potential": {"lattice_angstrom": [[11.0, 0.0, 0.0], [-5.5, 9.526, 0.0], [0.0, 0.0, 25.372]], "sites_fractional": [["Mo", 0.1606, 0.6853, 0.0601], ["S", 0.825, 0.3522, 0.0001], ["S", 0.8266, 0.3524, 0.1225], ["Mo", 0.3272, 0.0212, 0.0595], ["S", 0.9926, 0.6832, 0.9997], ["S", 0.9951, 0.6893, 0.1214], ["Mo", 0.1581, 0.1852, 0.0589], ["S", 0.8264, 0.8533, 0.9995], ["S", 0.828, 0.8539, 0.1203], ["Mo", 0.326, 0.52, 0.0591], ["S", 0.9918, 0.1873, 0.9986], ["S", 0.9936, 0.1864, 0.1215], ["Mo", 0.4954, 0.8534, 0.0602], ["S", 0.1581, 0.5177, 0.9985], ["S", 0.1608, 0.5202, 0.1216], ["Mo", 0.4928, 0.3522, 0.0598], ["S", 0.1611, 0.0203, 0.9977], ["S", 0.1614, 0.0212, 0.1208], ["Mo", 0.6583, 0.6855, 0.06], ["S", 0.3264, 0.3525, 0.9978], ["S", 0.3228, 0.3522, 0.1191], ["Mo", 0.8267, 0.0216, 0.0603], ["S", 0.493, 0.6864, 0.9981], ["S", 0.4922, 0.6855, 0.121], ["Mo", 0.6592, 0.1853, 0.0611], ["S", 0.3285, 0.8537, 0.9989], ["S", 0.3276, 0.8554, 0.1201], ["Mo", 0.8262, 0.5188, 0.0613], ["S", 0.4937, 0.1852, 0.9993], ["S", 0.4918, 0.1857, 0.1218], ["Mo", 0.9958, 0.8543, 0.0594], ["S", 0.6617, 0.5208, 0.9994], ["S", 0.6589, 0.5199, 0.1218], ["Mo", 0.9929, 0.3526, 0.0605], ["S", 0.6608, 0.0213, 0.9991], ["S", 0.6603, 0.0194, 0.1225], ["N", 0.8158, 0.3957, 0.5115], ["O", 0.7578, 0.2032, 0.3796], ["O", 0.5354, 0.3569, 0.7865], ["O", 0.3203, 0.1473, 0.4959], ["Tb", 0.999, 0.3531, 0.5502], ["O", 0.6603, 0.8954, 0.8648], ["Tb", 0.4407, 0.0927, 0.6519], ["Tb", 0.0096, 0.835, 0.3861], ["Si", 0.492, 0.6914, 0.6597], ["Si", 0.903, 0.1207, 0.7455], ["Tb", 0.8376, 0.8576, 0.8835], ["O", 0.6197, 0.5035, 0.6277], ["Si", 0.1009, 0.195, 0.8389], ["Tb", 0.5397, 0.0649, 0.4037], ["N", 0.1305, 0.8844, 0.6968], ["O", 0.7343, 0.963, 0.2651], ["O", 0.9283, 0.4054, 0.3096], ["O", 0.5898, 0.8224, 0.5195], ["O", 0.1953, 0.3073, 0.5496], ["O", 0.1198, 0.5547, 0.7504], ["O", 0.8683, 0.8768, 0.3286], ["O", 0.1978, 0.3474, 0.8649], ["O", 0.1653, 0.6775, 0.8878], ["Tb", 0.2998, 0.5086, 0.3723], ["O", 0.4134, 0.3827, 0.2308], ["Tb", 0.5315, 0.3773, 0.3008], ["Tb", 0.9092, 0.1124, 0.4064], ["O", 0.6655, 0.9479, 0.4301], ["O", 0.6691, 0.2228, 0.6828], ["Tb", 0.7868, 0.1542, 0.85], ["O", 0.396, 0.7602, 0.6795], ["Tb", 0.6613, 0.6739, 0.5713], ["Tb", 0.4486, 0.876, 0.8836], ["N", 0.1852, 0.4313, 0.2917], ["O", 0.2794, 0.9381, 0.867], ["O", 0.3936, 0.7559, 0.8104], ["Si", 0.6342, 0.1344, 0.7403], ["O", 0.5303, 0.6341, 0.7149], ["Si", 0.2615, 0.7892, 0.4033], ["O", 0.8293, 0.6362, 0.4317], ["Tb", 0.7143, 0.0652, 0.5192], ["Tb", 0.8387, 0.0253, 0.6422], ["O", 0.0958, 0.6915, 0.4213], ["O", 0.9488, 0.2185, 0.6922], ["Si", 0.1248, 0.8014, 0.8634], ["Tb", 0.7235, 0.1507, 0.2926], ["Tb", 0.5662, 0.2996, 0.4984], ["O", 0.7933, 0.5422, 0.3205], ["Tb", 0.1838, 0.0989, 0.7233], ["O", 0.5247, 0.9934, 0.3217], ["O", 0.7374, 0.2654, 0.7811], ["O", 0.3274, 0.3858, 0.4319], ["O", 0.4815, 0.6586, 0.4371], ["O", 0.5095, 0.5646, 0.3391], ["Tb", 0.0897, 0.0839, 0.5127], ["Tb", 0.9131, 0.764, 0.2557], ["O", 0.2847, 0.7022, 0.3539], ["Tb", 0.7456, 0.4503, 0.8213], ["N", 0.3605, 0.7837, 0.2458], ["O", 0.5669, 0.0893, 0.8662], ["N", 0.3626, 0.2426, 0.6739], ["Tb", 0.4258, 0.1588, 0.8311], ["N", 0.6756, 0.3102, 0.2595], ["O", 0.7701, 0.7472, 0.8073], ["Tb", 0.9329, 0.7681, 0.7484], ["O", 0.0958, 0.7937, 0.3034], ["N", 0.3877, 0.8332, 0.4505], ["N", 0.1685, 0.5711, 0.5259], ["Tb", 0.599, 0.5478, 0.4186], ["N", 0.5735, 0.3534, 0.8868], ["Tb", 0.054, 0.838, 0.6085], ["O", 0.808, 0.5418, 0.7334], ["O", 0.2912, 0.8907, 0.5968], ["Tb", 0.2749, 0.7997, 0.745], ["Tb", 0.5617, 0.4468, 0.712], ["O", 0.9928, 0.7915, 0.8927], ["O", 0.9282, 0.1592, 0.4917], ["N", 0.4103, 0.5817, 0.6069], ["Tb", 0.8152, 0.4223, 0.3965], ["O", 0.9398, 0.9957, 0.7274], ["Tb", 0.2905, 0.1738, 0.4047], ["O", 0.9384, 0.5705, 0.2342], ["O", 0.5287, 0.245, 0.5846], ["N", 0.6676, 0.6968, 0.2358], ["Tb", 0.3195, 0.9483, 0.5122], ["N", 0.9945, 0.4957, 0.6253], ["Tb", 0.3161, 0.9723, 0.3001], ["N", 0.9967, 0.2263, 0.7953], ["Tb", 0.9353, 0.4168, 0.7069], ["O", 0.9783, 0.9846, 0.5947], ["N", 0.9024, 0.3949, 0.8652], ["O", 0.0942, 0.8687, 0.5204], ["Si", 0.8245, 0.4543, 0.2741], ["N", 0.284, 0.9534, 0.3889], ["N", 0.7193, 0.0326, 0.7501], ["O", 0.9742, 0.0764, 0.8767], ["Si", 0.5294, 0.8134, 0.459], ["O", 0.5487, 0.0943, 0.4915], ["Tb", 0.3307, 0.5078, 0.5073], ["Tb", 0.6027, 0.801, 0.782], ["O", 0.1963, 0.1338, 0.8108], ["Tb", 0.9758, 0.6303, 0.4999], ["N", 0.9508, 0.1633, 0.3115], ["O", 0.8597, 0.6585, 0.5727], ["O", 0.0853, 0.7588, 0.802], ["O", 0.6521, 0.813, 0.638], ["O", 0.8076, 0.1589, 0.591], ["Tb", 0.5389, 0.7735, 0.2877], ["Tb", 0.7658, 0.4272, 0.5999], ["N", 0.3201, 0.1822, 0.3135], ["Tb", 0.1907, 0.2257, 0.2572], ["N", 0.0582, 0.0375, 0.4244], ["Tb", 0.1211, 0.4774, 0.8295], ["O", 0.5433, 0.4973, 0.5144], ["N", 0.5788, 0.3296, 0.4063], ["Si", 0.0336, 0.3363, 0.3238], ["O", 0.0554, 0.3562, 0.3878], ["Tb", 0.2312, 0.6515, 0.608], ["Si", 0.8954, 0.0014, 0.2838], ["Tb", 0.1536, 0.6271, 0.274], ["N", 0.4547, 0.0438, 0.7464], ["Tb", 0.3932, 0.3513, 0.5988], ["N", 0.0094, 0.9993, 0.2403], ["H", 0.4481, 0.3918, 0.1956], ["H", 0.6865, 0.7573, 0.2029], ["H", 0.6024, 0.5977, 0.2223], ["H", 0.3789, 0.8023, 0.2064], ["H", 0.5975, 0.3299, 0.9225], ["H", 0.9127, 0.4306, 0.903], ["H", 0.1221, 0.6409, 0.9219], ["H", 0.5214, 0.4068, 0.8937]]}, "structure_after_r2scan": {"lattice_angstrom": [[11.0, 0.0, 0.0], [-5.5, 9.526, 0.0], [0.0, 0.0, 25.372]], "sites_fractional": [["Mo", 0.1052, 0.6915, 0.0626], ["S", 0.773, 0.3583, 0.0009], ["S", 0.7711, 0.3566, 0.1241], ["Mo", 0.2715, 0.0246, 0.0605], ["S", 0.9371, 0.6879, 0.0014], ["S", 0.9384, 0.6938, 0.124], ["Mo", 0.1043, 0.1904, 0.0602], ["S", 0.7739, 0.8582, 0.9994], ["S", 0.7737, 0.8594, 0.122], ["Mo", 0.2722, 0.5245, 0.0609], ["S", 0.9376, 0.1925, 0.9992], ["S", 0.9388, 0.1897, 0.1234], ["Mo", 0.4387, 0.8571, 0.0619], ["S", 0.1035, 0.5239, 0.0011], ["S", 0.1071, 0.5247, 0.1238], ["Mo", 0.4375, 0.3572, 0.0607], ["S", 0.1058, 0.0248, 0.9986], ["S", 0.1066, 0.0262, 0.1225], ["Mo", 0.6055, 0.691, 0.0605], ["S", 0.2717, 0.3577, 0.999], ["S", 0.2693, 0.3564, 0.1219], ["Mo", 0.7726, 0.0254, 0.061], ["S", 0.4387, 0.692, 0.9988], ["S", 0.4396, 0.6898, 0.1226], ["Mo", 0.6056, 0.1912, 0.0616], ["S", 0.2716, 0.8569, 0.0003], ["S", 0.2724, 0.8597, 0.1233], ["Mo", 0.7713, 0.5236, 0.0626], ["S", 0.4388, 0.1908, 0.9995], ["S", 0.4379, 0.1902, 0.1225], ["Mo", 0.941, 0.8592, 0.0612], ["S", 0.6063, 0.5244, 0.9998], ["S", 0.6035, 0.524, 0.1224], ["Mo", 0.9379, 0.3571, 0.0623], ["S", 0.6045, 0.0239, 1.0], ["S", 0.6061, 0.0244, 0.1233], ["N", 0.8274, 0.3885, 0.5124], ["O", 0.7655, 0.1983, 0.3754], ["O", 0.5632, 0.3684, 0.789], ["O", 0.3318, 0.1412, 0.4952], ["Tb", 0.0147, 0.3502, 0.5506], ["O", 0.6846, 0.8988, 0.8666], ["Tb", 0.4524, 0.0895, 0.6542], ["Tb", 0.019, 0.8289, 0.3851], ["Si", 0.5103, 0.6934, 0.6604], ["Si", 0.9262, 0.1245, 0.7458], ["Tb", 0.8646, 0.8641, 0.8856], ["O", 0.6357, 0.5015, 0.6269], ["Si", 0.1279, 0.2017, 0.8398], ["Tb", 0.5489, 0.064, 0.4021], ["N", 0.1589, 0.8939, 0.699], ["O", 0.7368, 0.9531, 0.2622], ["O", 0.9345, 0.3988, 0.3063], ["O", 0.5961, 0.8187, 0.5181], ["O", 0.2096, 0.3078, 0.5494], ["O", 0.1472, 0.561, 0.7484], ["O", 0.8755, 0.8721, 0.3264], ["O", 0.2242, 0.3542, 0.866], ["O", 0.1935, 0.6831, 0.8896], ["Tb", 0.3057, 0.5028, 0.3728], ["O", 0.4141, 0.3678, 0.2247], ["Tb", 0.5366, 0.3756, 0.2983], ["Tb", 0.9163, 0.106, 0.4052], ["O", 0.6766, 0.9462, 0.4286], ["O", 0.6894, 0.2274, 0.6839], ["Tb", 0.813, 0.1621, 0.8494], ["O", 0.42, 0.7684, 0.6806], ["Tb", 0.6809, 0.6727, 0.5712], ["Tb", 0.473, 0.8766, 0.8849], ["N", 0.1928, 0.4256, 0.29], ["O", 0.3069, 0.9377, 0.8624], ["O", 0.4168, 0.7541, 0.812], ["Si", 0.6575, 0.1416, 0.7415], ["O", 0.5517, 0.638, 0.7156], ["Si", 0.2717, 0.7846, 0.4007], ["O", 0.8407, 0.6296, 0.4301], ["Tb", 0.7264, 0.063, 0.5191], ["Tb", 0.8561, 0.0249, 0.642], ["O", 0.1067, 0.6823, 0.4185], ["O", 0.9696, 0.2192, 0.6919], ["Si", 0.1504, 0.8042, 0.8641], ["Tb", 0.7298, 0.1445, 0.2897], ["Tb", 0.5795, 0.2966, 0.4987], ["O", 0.802, 0.5378, 0.3174], ["Tb", 0.2009, 0.1062, 0.7259], ["O", 0.5305, 0.9832, 0.319], ["O", 0.7574, 0.2729, 0.783], ["O", 0.338, 0.3828, 0.4329], ["O", 0.4919, 0.6562, 0.435], ["O", 0.5127, 0.5553, 0.3381], ["Tb", 0.1041, 0.082, 0.5118], ["Tb", 0.9115, 0.751, 0.2559], ["O", 0.298, 0.7012, 0.3501], ["Tb", 0.7766, 0.4652, 0.8215], ["N", 0.3645, 0.7771, 0.2402], ["O", 0.5935, 0.0933, 0.8701], ["N", 0.3815, 0.246, 0.6763], ["Tb", 0.4578, 0.1645, 0.8299], ["N", 0.6797, 0.3048, 0.2563], ["O", 0.7975, 0.7511, 0.8108], ["Tb", 0.9561, 0.7726, 0.7482], ["O", 0.101, 0.7862, 0.3013], ["N", 0.3984, 0.8302, 0.4473], ["N", 0.1831, 0.5765, 0.5265], ["Tb", 0.6076, 0.5411, 0.4179], ["N", 0.6088, 0.3667, 0.889], ["Tb", 0.0695, 0.8346, 0.6078], ["O", 0.8305, 0.5467, 0.732], ["O", 0.3052, 0.8895, 0.5977], ["Tb", 0.2979, 0.8061, 0.7463], ["Tb", 0.5823, 0.4496, 0.7123], ["O", 0.0301, 0.8074, 0.8976], ["O", 0.9407, 0.1562, 0.4907], ["N", 0.4253, 0.5813, 0.6087], ["Tb", 0.8285, 0.4199, 0.3938], ["O", 0.953, 0.9919, 0.7283], ["Tb", 0.3013, 0.1706, 0.4043], ["O", 0.9446, 0.5632, 0.2307], ["O", 0.539, 0.2386, 0.5853], ["N", 0.6594, 0.6781, 0.2375], ["Tb", 0.332, 0.9414, 0.5123], ["N", 0.0125, 0.4934, 0.6255], ["Tb", 0.3208, 0.9675, 0.2984], ["N", 0.0307, 0.2325, 0.7933], ["Tb", 0.9569, 0.4203, 0.7071], ["O", 0.989, 0.9781, 0.5936], ["N", 0.9332, 0.4038, 0.8646], ["O", 0.1061, 0.8645, 0.5203], ["Si", 0.8304, 0.4472, 0.2711], ["N", 0.2895, 0.9466, 0.3861], ["N", 0.7443, 0.043, 0.7533], ["O", 0.9977, 0.0849, 0.8774], ["Si", 0.5398, 0.8112, 0.4569], ["O", 0.5595, 0.0902, 0.4904], ["Tb", 0.349, 0.5113, 0.5085], ["Tb", 0.6296, 0.8078, 0.7825], ["O", 0.2232, 0.1374, 0.8141], ["Tb", 0.9885, 0.6251, 0.4992], ["N", 0.9578, 0.1565, 0.3077], ["O", 0.876, 0.6528, 0.5732], ["O", 0.0965, 0.7497, 0.8046], ["O", 0.6696, 0.8125, 0.6378], ["O", 0.8212, 0.1582, 0.5916], ["Tb", 0.538, 0.7709, 0.2901], ["Tb", 0.7789, 0.418, 0.6007], ["N", 0.3257, 0.1777, 0.3118], ["Tb", 0.1944, 0.219, 0.2567], ["N", 0.0685, 0.0332, 0.423], ["Tb", 0.1553, 0.4897, 0.828], ["O", 0.5583, 0.4981, 0.5139], ["N", 0.5871, 0.3215, 0.4049], ["Si", 0.0395, 0.3295, 0.321], ["O", 0.0588, 0.3493, 0.3851], ["Tb", 0.2479, 0.6522, 0.6098], ["Si", 0.8977, 0.9932, 0.2808], ["Tb", 0.1604, 0.6215, 0.2713], ["N", 0.48, 0.0504, 0.7498], ["Tb", 0.4075, 0.3504, 0.5998], ["N", 0.0098, 0.9879, 0.2363], ["H", 0.4594, 0.3544, 0.1948], ["H", 0.6784, 0.7386, 0.2045], ["H", 0.5832, 0.581, 0.2252], ["H", 0.408, 0.8252, 0.2053], ["H", 0.6297, 0.3427, 0.9252], ["H", 0.9419, 0.4375, 0.9028], ["H", 0.1379, 0.633, 0.9201], ["H", 0.5456, 0.4092, 0.8942]]}, "definitions": "The barrier for holes is the channel's valence edge less the insulator's, and that for electrons is the insulator's conduction edge less the channel's. By our own rule, the glass's valence edge passes over one filled level for every 20 anions, which in oxides usually puts it 0.2 to 0.7 eV under the highest, and with nitrogen can put it further. Its conduction edge passes over up to as many empty levels that are spread over fewer than ten atoms.", "notes_on_the_results": {"why_null": "Most of this design's stacks have no gap, so charge can cross their interfaces and pin the line-up. The mean barriers are left null, as are those of each stack with no gap."}, "run_times": ["r²SCAN and HSE06 on the channel in our DFT code, 2 runs (3 to 12 atoms): 8 to 30 s each on 16 vCPUs (AMD EPYC, Intel Xeon).", "melt, quench and vibrations of the glass with PET-MAD, 6 runs (103 atoms): 1,959 to 2,384 s each on 4 vCPUs (AMD EPYC).", "r²SCAN relaxation of the glass in our DFT code, 6 runs (103 atoms): 159 to 910 s each on 16 vCPUs (AMD EPYC, Intel Xeon).", "levels of the glass in our DFT code, once with HSE06 and twice with dielectric-dependent PBE0, 6 runs (103 atoms): 219 to 368 s each on 16 vCPUs (AMD EPYC).", "melt and quench of the film with PET-MAD, 16 runs (131 atoms): 889 to 2,569 s each on 4 vCPUs (AMD EPYC, Intel Xeon).", "relaxation of the sheet on the film with PET-MAD and D3, 16 runs (167 atoms): 389 to 765 s each on 4 vCPUs (AMD EPYC).", "r²SCAN+rVV10 relaxation of the stack in our DFT code, 16 runs (167 atoms): 89 to 169 s each on 16 vCPUs (AMD EPYC, Intel Xeon)."]}